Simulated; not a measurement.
{"formula": "Cs2KMn3Cl9", "space_group": "R3m", "property": "relaxed structure and formation energy", "method": {"name": "r²SCAN+U+rVV10 (U = 1.7 eV on Mn)", "program": "dft", "known_error": "On oxides and halides with a U in our tests, it missed measured formation enthalpies by 0.03 eV per atom and volumes by 2% on average. Its competing phases and elements may have used any of our builds. Put on one zero, their energies agreed within 0.13 meV per atom in nine of ten, but about one magnetic run in fifty ended in another state."}, "notes": ["A learned potential took the relaxation's first steps, and DFT finished it. No distortion of lower symmetry was looked for, except any that an order of spins or orbitals brings, so the crystal may be unstable against one.", "The hull is built from a list of measured and predicted phases of these elements, in the same method. Most of those were relaxed by a learned potential and then loosely by DFT, which in a few left the potential's cell as it was.", "The energies of the metals with a U, and of O₂, F₂ and Cl₂, each have a shift that is fitted to measured formation enthalpies.", "A label such as Cs1 counts that element's sites, in the structure's order.", "The formation energy is relative to bcc Cs, bcc K, Mn's fitted energy and Cl₂'s fitted energy.", "Our list of phases has no other structure of this formula, so none was compared.", "Its gap is called direct or indirect in the zone of the magnetic cell, which is twice as large as the crystal's primitive cell and folds its bands.", "In our tests on five chlorides and bromides, the gap in r²SCAN with a U was up to 1.5 eV too narrow.", "r²SCAN+U+rVV10 can choose the wrong magnetic order, or give one to a crystal that really has none."], "structure": {"cell": {"a": 7.159, "c": 27.101}, "sites": [["Cs", "3a", 0, 0, 0], ["Cs", "3a", 0, 0, 0.2202], ["K", "3a", 0, 0, 0.4452], ["Mn", "3a", 0, 0, 0.6057], ["Mn", "3a", 0, 0, 0.7201], ["Mn", "3a", 0, 0, 0.8347], ["Cl", "9b", 0.1617, 0.8383, 0.7769], ["Cl", "9b", 0.1649, 0.8351, 0.5521], ["Cl", "9b", 0.1715, 0.8285, 0.3301]], "relaxed_in": "r²SCAN+U+rVV10 (U = 1.7 eV on Mn)", "before_relaxation": {"source": "a calculated one, made by putting other elements into a structure from the Materials Project or the Crystallography Open Database and relaxing it with the learned potential PET-OMat", "space_group": "R3m", "cell": {"a": 7.345, "c": 27.552}, "sites": [["Cs", "3a", 0, 0, 0], ["Cs", "3a", 0, 0, 0.2187], ["K", "3a", 0, 0, 0.4491], ["Mn", "3a", 0, 0, 0.6024], ["Mn", "3a", 0, 0, 0.7176], ["Mn", "3a", 0, 0, 0.8332], ["Cl", "9b", 0.1564, 0.8436, 0.7748], ["Cl", "9b", 0.1652, 0.8348, 0.5495], ["Cl", "9b", 0.1774, 0.8226, 0.327]]}}, "values": {"formation_energy_eV_per_atom": -1.946, "energy_above_hull_meV_per_atom": 14, "band_gap_eV": 4.42, "gap_is_direct": true, "least_direct_gap_eV": 4.42, "density_g_per_cm3": 3.27, "volume_Å3_per_atom": 26.73, "magnetic_order": "antiferromagnetic", "kind_of_order_is_decided_in_this_method": true, "net_moment_μB_per_formula_unit": 0.0, "dimensions_of_bonding": 3, "is_polar": true, "nearest_neighbours_Å": {"Mn–Cl": 2.5, "K–Cl": 3.55, "Cs–Cl": 3.58}, "neighbours": {"Cs1 and Cs2": "12 Cl at 3.58 to 3.74 Å", "K": "12 Cl (3 at 3.55, 6 at 3.58 and 3 at 3.78 Å) [KCl₁₂ anticuboctahedron]", "Mn1, Mn2 and Mn3": "6 Cl at 2.50 to 2.54 Å [MnCl₆ octahedron, angles 86 to 93°]", "Cl1": "2 Mn at 2.53 and 2.54 Å (75° apart), 2 K at 3.58 Å and 2 Cs at 3.66 and 3.67 Å", "Cl2": "2 Mn at 2.50 and 2.51 Å (178° apart), 1 K at 3.55 Å and 3 Cs (2 at 3.58 and 1 at 3.74 Å)", "Cl3": "2 Mn at 2.53 and 2.54 Å (75° apart), 3 Cs (2 at 3.58 and 1 at 3.66 Å) and 1 K at 3.78 Å"}, "shortest_distances_of_other_pairs_Å": {"Mn–Mn": 3.1}, "lowest_mixture_of_other_formulas": [{"formula": "CsMnCl3", "space_group": "R-3m", "share_of_atoms": 0.667, "formation_energy_eV_per_atom": -1.982, "structure_is_from": "the Materials Project"}, {"formula": "KMnCl3", "space_group": "Pnma", "share_of_atoms": 0.333, "formation_energy_eV_per_atom": -1.919, "structure_is_from": "the Materials Project"}], "energy_above_that_mixture_meV_per_atom": 14}, "notes_on_the_results": {"notes": ["Through their 6 Cl, Mn1 and Mn3 each share a face with 1 Mn, and corners with 3 Mn (Mn–Cl–Mn 178°). Through its 6 Cl, Mn2 shares faces with 2 Mn. That count leaves out Cs and K.", "Occupations of the d shells' natural orbitals, out of 1 for each spin, with U = 1.7 eV on Mn: Mn1, majority 1.00 × 3, 0.99 × 2 and minority 0.10 × 2, 0.03 × 3; Mn2, majority 1.00 × 2, 0.99 × 3 and minority 0.10 × 2, 0.03 × 3; Mn3, majority 1.00 × 3, 0.99 × 2 and minority 0.10 × 2, 0.03 × 3."]}, "run_times": {"relaxation_and_ground_state": ["The learned potential PET-OMat, first guess at the structure, which DFT may not use (15 atoms): 10 s on 4 vCPUs (Intel Xeon).", "r²SCAN+U+rVV10 single point, 7 runs (15 atoms, spin-polarised): from 7 s (25 k-points, light settings) to 22 s (25 k-points) on 4 vCPUs, summing to 83 s.", "r²SCAN+U+rVV10 single point, 12 runs (30 atoms, spin-polarised, light settings): from 6 s to 31 s (both of those: 16 k-points) on 16 vCPUs, summing to 2.3 min.", "r²SCAN+U+rVV10 relaxation, 5 runs (spin-polarised): from 10 s (15 atoms, 25 k-points, 5 steps) to 26 s (15 atoms, 108 k-points, 2 steps) on 16 vCPUs, summing to 81 s.", "r²SCAN+U+rVV10 single point with band energies, 2 runs (30 atoms, 64 k-points, spin-polarised): 18 s (bands at 8 k-points) and 79 s (bands at 25 k-points) on 16 vCPUs.", "Together these used 90 vCPU-minutes."]}}